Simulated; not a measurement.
{"material": "amorphous Er₀.₆Nb₀.₄O₁.₉ on GaN", "family": "amorphous insulators on GaN and silicon carbide", "design": {"channel": "GaN", "host": "Er", "guest": "Nb", "share": 0.4, "nitrogen": 0}, "what": "one periodic stack of amorphous Er₀.₆Nb₀.₄O₁.₉ and GaN(0001), with two interfaces", "formula": "Er22Ga120Nb14H18N120O77", "method": "Quenched from the melt with the learned potential PET-MAD, and partly relaxed in r²SCAN (our DFT code) with the channel's inner planes held. The barriers use this stack's line-up, HSE06 edges for the channel, and dielectric-dependent PBE0 edges for the vibrating glass. The channel is two mirrored halves, whose backs are capped with hydrogen and face each other across a gap.", "check_against_measurements": {"summary": "Barriers for holes were compared with 18 photoemission values from three groups, mostly of simple oxides on GaN. A change of insulator within one group's values was 0.63 eV off, against 1.03 eV for predicting no change, but among the metal oxides alone it was hardly better than predicting no change. Barriers for electrons failed the same check (1.6 eV off, no better than no change), and oxynitrides, the interface's own dipole and the other properties are unchecked.", "properties": {"barrier for holes": {"bar": "missed, with an error in a change of 0.63 eV, where 0.5 was allowed and predicting no change gives 1.03", "least_change_taken_as_resolved": "0.65 eV"}}, "failed": {"barrier for electrons": "an error in a change of 1.63 eV, against a bar of 0.50 and 1.60 for predicting no change"}}, "known_limit": "Against 12 measured cases on GaN and SiC, ten of this method's conduction edges were within about 0.8 eV, as often high as low. MgO's was about 3 eV too low, and that of an oxide of Al and Ti 1.5 eV too high. So a change in the barrier for electrons between insulators was no better than predicting none. Where our DFT code holds a lanthanide's 4f shell in the core, it uses pslibrary's PAW files with an added f projector. That projector was set by agreement with VASP, so a repeat in VASP isn't wholly independent.", "caveats": ["The learned potential treated Er as Y. DFT has Er with its 4f shell in the core, so the edges leave out any 4f levels.", "By our own rule, a cell is partly crystallised if its cations' strongest Bragg peak is over half a perfect crystal's. Glassy ones have 0.15 to 0.4 of it, and some lie between.", "The hybrid's gaps of these glasses can miss those of real films by about 2 eV either way. Silica's is 9.9 eV against a measured 8.9 (Afanas'ev and Stesmans, 2000), and MgO's barriers on GaN are 2.3 eV for holes and 0.1 for electrons, against a measured 1.2 and 2.8 (Supardan and colleagues, 2019)."], "quench_ps": 13.8, "partly_crystallised": false, "strongest_bragg_peak_of_the_cations": 0.414, "barriers_ev": {"electrons": 0.999, "holes": 1.216}, "r2scan_gap_at_one_k_point_ev": 2.401, "largest_force_left_ev_angstrom": 0.115, "structure_from_learned_potential": {"lattice_angstrom": [[9.567, 5.524, 0.0], [-9.567, 5.524, 0.0], [0.0, 0.0, 47.432]], "sites_fractional": [["Ga", 0.9966, 0.4942, 0.5879], ["Ga", 0.1643, 0.8285, 0.5903], ["Ga", 0.9998, 0.0022, 0.5925], ["Ga", 0.1724, 0.3339, 0.5927], ["Ga", 0.3379, 0.6668, 0.5907], ["Ga", 0.3334, 0.1662, 0.5926], ["Ga", 0.5017, 0.4999, 0.5911], ["Ga", 0.6699, 0.8334, 0.5916], ["Ga", 0.5021, 0.9987, 0.592], ["Ga", 0.6664, 0.3354, 0.5934], ["Ga", 0.8361, 0.6651, 0.5883], ["Ga", 0.8362, 0.1675, 0.5932], ["N", 0.1676, 0.6637, 0.5779], ["N", 0.3328, 0.9969, 0.5791], ["N", 0.1668, 0.1657, 0.5785], ["N", 0.335, 0.4999, 0.5777], ["N", 0.5042, 0.8346, 0.5776], ["N", 0.499, 0.3313, 0.578], ["N", 0.669, 0.6676, 0.5776], ["N", 0.8336, 0.0011, 0.5783], ["N", 0.6688, 0.167, 0.5792], ["N", 0.8318, 0.4968, 0.5762], ["N", 0.0026, 0.837, 0.5778], ["N", 0.0031, 0.3299, 0.5782], ["Ga", 0.1674, 0.6666, 0.5364], ["Ga", 0.3339, 0.0003, 0.5373], ["Ga", 0.1668, 0.1665, 0.5374], ["Ga", 0.3333, 0.4995, 0.5368], ["Ga", 0.501, 0.834, 0.5368], ["Ga", 0.5, 0.3329, 0.5372], ["Ga", 0.6662, 0.6669, 0.5365], ["Ga", 0.8332, 0.0004, 0.5372], ["Ga", 0.6674, 0.1672, 0.5377], ["Ga", 0.832, 0.4985, 0.5359], ["Ga", 0.0007, 0.8349, 0.5366], ["Ga", 0.0004, 0.3314, 0.5369], ["N", 0.0, 0.5, 0.5233], ["N", 0.1667, 0.8333, 0.5233], ["N", 0.0, 0.0, 0.5233], ["N", 0.1667, 0.3333, 0.5233], ["N", 0.3333, 0.6667, 0.5233], ["N", 0.3333, 0.1667, 0.5233], ["N", 0.5, 0.5, 0.5233], ["N", 0.6667, 0.8333, 0.5233], ["N", 0.5, 0.0, 0.5233], ["N", 0.6667, 0.3333, 0.5233], ["N", 0.8333, 0.6667, 0.5233], ["N", 0.8333, 0.1667, 0.5233], ["Ga", 0.0, 0.5, 0.482], ["Ga", 0.1667, 0.8333, 0.482], ["Ga", 0.0, 0.0, 0.482], ["Ga", 0.1667, 0.3333, 0.482], ["Ga", 0.3333, 0.6667, 0.482], ["Ga", 0.3333, 0.1667, 0.482], ["Ga", 0.5, 0.5, 0.482], ["Ga", 0.6667, 0.8333, 0.482], ["Ga", 0.5, 0.0, 0.482], ["Ga", 0.6667, 0.3333, 0.482], ["Ga", 0.8333, 0.6667, 0.482], ["Ga", 0.8333, 0.1667, 0.482], ["N", 0.1667, 0.6667, 0.4685], ["N", 0.3333, 1.0, 0.4685], ["N", 0.1667, 0.1667, 0.4685], ["N", 0.3333, 0.5, 0.4685], ["N", 0.5, 0.8333, 0.4685], ["N", 0.5, 0.3333, 0.4685], ["N", 0.6667, 0.6667, 0.4685], ["N", 0.8333, 1.0, 0.4685], ["N", 0.6667, 0.1667, 0.4685], ["N", 0.8333, 0.5, 0.4685], ["N", 0.0, 0.8333, 0.4685], ["N", 1.0, 0.3333, 0.4685], ["Ga", 0.1667, 0.6667, 0.4273], ["Ga", 0.3333, 1.0, 0.4273], ["Ga", 0.1667, 0.1667, 0.4273], ["Ga", 0.3333, 0.5, 0.4273], ["Ga", 0.5, 0.8333, 0.4273], ["Ga", 0.5, 0.3333, 0.4273], ["Ga", 0.6667, 0.6667, 0.4273], ["Ga", 0.8333, 1.0, 0.4273], ["Ga", 0.6667, 0.1667, 0.4273], ["Ga", 0.8333, 0.5, 0.4273], ["Ga", 0.0, 0.8333, 0.4273], ["Ga", 1.0, 0.3333, 0.4273], ["N", 0.0, 0.5, 0.4138], ["N", 0.1667, 0.8333, 0.4138], ["N", 0.0, 0.0, 0.4138], ["N", 0.1667, 0.3333, 0.4138], ["N", 0.3333, 0.6667, 0.4138], ["N", 0.3333, 0.1667, 0.4138], ["N", 0.5, 0.5, 0.4138], ["N", 0.6667, 0.8333, 0.4138], ["N", 0.5, 0.0, 0.4138], ["N", 0.6667, 0.3333, 0.4138], ["N", 0.8333, 0.6667, 0.4138], ["N", 0.8333, 0.1667, 0.4138], ["Ga", 0.0, 0.5, 0.3725], ["Ga", 0.1667, 0.8333, 0.3725], ["Ga", 0.0, 0.0, 0.3725], ["Ga", 0.1667, 0.3333, 0.3725], ["Ga", 0.3333, 0.6667, 0.3725], ["Ga", 0.3333, 0.1667, 0.3725], ["Ga", 0.5, 0.5, 0.3725], ["Ga", 0.6667, 0.8333, 0.3725], ["Ga", 0.5, 0.0, 0.3725], ["Ga", 0.6667, 0.3333, 0.3725], ["Ga", 0.8333, 0.6667, 0.3725], ["Ga", 0.8333, 0.1667, 0.3725], ["N", 0.1667, 0.6667, 0.359], ["N", 0.3333, 1.0, 0.359], ["N", 0.1667, 0.1667, 0.359], ["N", 0.3333, 0.5, 0.359], ["N", 0.5, 0.8333, 0.359], ["N", 0.5, 0.3333, 0.359], ["N", 0.6667, 0.6667, 0.359], ["N", 0.8333, 1.0, 0.359], ["N", 0.6667, 0.1667, 0.359], ["N", 0.8333, 0.5, 0.359], ["N", 0.0, 0.8333, 0.359], ["N", 1.0, 0.3333, 0.359], ["H", 0.3333, 1.0, 0.3375], ["H", 0.1667, 0.1667, 0.3375], ["H", 0.3333, 0.5, 0.3375], ["H", 0.5, 0.8333, 0.3375], ["H", 0.6667, 0.6667, 0.3375], ["H", 0.6667, 0.1667, 0.3375], ["H", 0.8333, 0.5, 0.3375], ["H", 0.0, 0.8333, 0.3375], ["H", 1.0, 0.3333, 0.3375], ["Ga", 0.9968, 0.4995, 0.0002], ["Ga", 0.165, 0.8356, 0.0032], ["Ga", 0.9976, 0.0027, 0.9985], ["Ga", 0.1681, 0.3383, 0.9986], ["Ga", 0.3333, 0.6678, 0.002], ["Ga", 0.3292, 0.1665, 0.0016], ["Ga", 0.4971, 0.4978, 0.0007], ["Ga", 0.6656, 0.8362, 0.9982], ["Ga", 0.4926, 0.0, 0.9993], ["Ga", 0.6629, 0.3308, 0.0007], ["Ga", 0.8307, 0.6641, 0.9997], ["Ga", 0.827, 0.1647, 0.9987], ["N", 0.1645, 0.666, 0.0142], ["N", 0.3311, 0.0012, 0.0151], ["N", 0.1632, 0.1684, 0.0133], ["N", 0.3344, 0.5022, 0.0139], ["N", 0.4996, 0.8363, 0.013], ["N", 0.4966, 0.3324, 0.0141], ["N", 0.6648, 0.6675, 0.0126], ["N", 0.8304, 0.0002, 0.0133], ["N", 0.661, 0.1642, 0.0131], ["N", 0.8309, 0.4993, 0.0136], ["N", 0.995, 0.8329, 0.0129], ["N", 0.9963, 0.3329, 0.0127], ["Ga", 0.1662, 0.666, 0.0552], ["Ga", 0.3342, 0.0007, 0.0555], ["Ga", 0.1657, 0.1667, 0.0544], ["Ga", 0.3332, 0.4995, 0.0549], ["Ga", 0.5009, 0.8343, 0.0544], ["Ga", 0.4997, 0.3333, 0.055], ["Ga", 0.6667, 0.6675, 0.0542], ["Ga", 0.8331, 0.0002, 0.0541], ["Ga", 0.6663, 0.166, 0.0544], ["Ga", 0.8333, 0.5, 0.0547], ["Ga", 0.9986, 0.8337, 0.0545], ["Ga", 0.9994, 0.3328, 0.054], ["N", 0.0, 0.5, 0.0682], ["N", 0.1667, 0.8333, 0.0682], ["N", 0.0, 0.0, 0.0682], ["N", 0.1667, 0.3333, 0.0682], ["N", 0.3333, 0.6667, 0.0682], ["N", 0.3333, 0.1667, 0.0682], ["N", 0.5, 0.5, 0.0682], ["N", 0.6667, 0.8333, 0.0682], ["N", 0.5, 0.0, 0.0682], ["N", 0.6667, 0.3333, 0.0682], ["N", 0.8333, 0.6667, 0.0682], ["N", 0.8333, 0.1667, 0.0682], ["Ga", 0.0, 0.5, 0.1095], ["Ga", 0.1667, 0.8333, 0.1095], ["Ga", 0.0, 0.0, 0.1095], ["Ga", 0.1667, 0.3333, 0.1095], ["Ga", 0.3333, 0.6667, 0.1095], ["Ga", 0.3333, 0.1667, 0.1095], ["Ga", 0.5, 0.5, 0.1095], ["Ga", 0.6667, 0.8333, 0.1095], ["Ga", 0.5, 0.0, 0.1095], ["Ga", 0.6667, 0.3333, 0.1095], ["Ga", 0.8333, 0.6667, 0.1095], ["Ga", 0.8333, 0.1667, 0.1095], ["N", 0.1667, 0.6667, 0.123], ["N", 0.3333, 1.0, 0.123], ["N", 0.1667, 0.1667, 0.123], ["N", 0.3333, 0.5, 0.123], ["N", 0.5, 0.8333, 0.123], ["N", 0.5, 0.3333, 0.123], ["N", 0.6667, 0.6667, 0.123], ["N", 0.8333, 1.0, 0.123], ["N", 0.6667, 0.1667, 0.123], ["N", 0.8333, 0.5, 0.123], ["N", 0.0, 0.8333, 0.123], ["N", 1.0, 0.3333, 0.123], ["Ga", 0.1667, 0.6667, 0.1643], ["Ga", 0.3333, 1.0, 0.1643], ["Ga", 0.1667, 0.1667, 0.1643], ["Ga", 0.3333, 0.5, 0.1643], ["Ga", 0.5, 0.8333, 0.1643], ["Ga", 0.5, 0.3333, 0.1643], ["Ga", 0.6667, 0.6667, 0.1643], ["Ga", 0.8333, 1.0, 0.1643], ["Ga", 0.6667, 0.1667, 0.1643], ["Ga", 0.8333, 0.5, 0.1643], ["Ga", 0.0, 0.8333, 0.1643], ["Ga", 1.0, 0.3333, 0.1643], ["N", 0.0, 0.5, 0.1778], ["N", 0.1667, 0.8333, 0.1778], ["N", 0.0, 0.0, 0.1778], ["N", 0.1667, 0.3333, 0.1778], ["N", 0.3333, 0.6667, 0.1778], ["N", 0.3333, 0.1667, 0.1778], ["N", 0.5, 0.5, 0.1778], ["N", 0.6667, 0.8333, 0.1778], ["N", 0.5, 0.0, 0.1778], ["N", 0.6667, 0.3333, 0.1778], ["N", 0.8333, 0.6667, 0.1778], ["N", 0.8333, 0.1667, 0.1778], ["Ga", 0.0, 0.5, 0.219], ["Ga", 0.1667, 0.8333, 0.219], ["Ga", 0.0, 0.0, 0.219], ["Ga", 0.1667, 0.3333, 0.219], ["Ga", 0.3333, 0.6667, 0.219], ["Ga", 0.3333, 0.1667, 0.219], ["Ga", 0.5, 0.5, 0.219], ["Ga", 0.6667, 0.8333, 0.219], ["Ga", 0.5, 0.0, 0.219], ["Ga", 0.6667, 0.3333, 0.219], ["Ga", 0.8333, 0.6667, 0.219], ["Ga", 0.8333, 0.1667, 0.219], ["N", 0.1667, 0.6667, 0.2325], ["N", 0.3333, 1.0, 0.2325], ["N", 0.1667, 0.1667, 0.2325], ["N", 0.3333, 0.5, 0.2325], ["N", 0.5, 0.8333, 0.2325], ["N", 0.5, 0.3333, 0.2325], ["N", 0.6667, 0.6667, 0.2325], ["N", 0.8333, 1.0, 0.2325], ["N", 0.6667, 0.1667, 0.2325], ["N", 0.8333, 0.5, 0.2325], ["N", 0.0, 0.8333, 0.2325], ["N", 1.0, 0.3333, 0.2325], ["H", 0.3333, 1.0, 0.254], ["H", 0.1667, 0.1667, 0.254], ["H", 0.3333, 0.5, 0.254], ["H", 0.5, 0.8333, 0.254], ["H", 0.6667, 0.6667, 0.254], ["H", 0.6667, 0.1667, 0.254], ["H", 0.8333, 0.5, 0.254], ["H", 0.0, 0.8333, 0.254], ["H", 1.0, 0.3333, 0.254], ["O", 0.8375, 0.8573, 0.6806], ["O", 0.3498, 0.8926, 0.8406], ["O", 0.1014, 0.4709, 0.7325], ["O", 0.1917, 0.3473, 0.6315], ["O", 0.2119, 0.8196, 0.9156], ["O", 0.3298, 0.2403, 0.8013], ["Nb", 0.5001, 0.82, 0.6551], ["Er", 0.3932, 0.1009, 0.8242], ["O", 0.4027, 0.9656, 0.7535], ["Er", 0.043, 0.357, 0.6584], ["O", 0.9761, 0.4802, 0.6274], ["O", 0.8112, 0.6487, 0.9591], ["Er", 0.8233, 0.8394, 0.9338], ["O", 0.2415, 0.4209, 0.6913], ["O", 0.325, 0.6726, 0.9621], ["O", 0.6878, 0.022, 0.7421], ["O", 0.7145, 0.1651, 0.8954], ["Er", 0.416, 0.5851, 0.9266], ["O", 0.9578, 0.1586, 0.6844], ["Nb", 0.0929, 0.4766, 0.8715], ["O", 0.5129, 0.5073, 0.6294], ["O", 0.5728, 0.4782, 0.6868], ["O", 0.0942, 0.1575, 0.8645], ["Er", 0.8787, 0.1376, 0.8704], ["O", 0.9178, 0.5669, 0.7976], ["Er", 0.7912, 0.3277, 0.8113], ["O", 0.629, 0.2305, 0.8471], ["O", 0.9847, 0.004, 0.96], ["O", 0.6782, 0.8334, 0.6316], ["O", 0.7465, 0.6615, 0.7312], ["Er", 0.1056, 0.0555, 0.7812], ["O", 0.5014, 0.4889, 0.9607], ["O", 0.1731, 0.9465, 0.8089], ["O", 0.1821, 0.9154, 0.6957], ["O", 0.4508, 0.0539, 0.9068], ["O", 0.0922, 0.6467, 0.8635], ["O", 0.3241, 0.3755, 0.9035], ["O", 0.4451, 0.7317, 0.7351], ["O", 0.6391, 0.3835, 0.9054], ["Nb", 0.3108, 0.0036, 0.9385], ["Nb", 0.5864, 0.2191, 0.8855], ["Er", 0.2664, 0.6289, 0.7027], ["O", 0.1409, 0.7959, 0.6308], ["O", 0.0107, 0.5407, 0.961], ["O", 0.6031, 0.5155, 0.7813], ["Nb", 0.173, 0.6696, 0.9434], ["O", 0.8416, 0.0161, 0.9105], ["Er", 0.3314, 0.7877, 0.8802], ["O", 0.881, 0.3384, 0.7676], ["O", 0.3233, 0.1377, 0.963], ["O", 0.8775, 0.6259, 0.6794], ["O", 0.8513, 0.8867, 0.7972], ["O", 0.0186, 0.3192, 0.898], ["Er", 0.3053, 0.9813, 0.6564], ["Nb", 0.0247, 0.5305, 0.7614], ["O", 0.1984, 0.5823, 0.9116], ["Nb", 0.7315, 0.9422, 0.8129], ["Er", 0.8751, 0.2152, 0.7279], ["O", 0.6421, 0.6306, 0.9165], ["Er", 0.665, 0.1862, 0.658], ["O", 0.5677, 0.243, 0.793], ["O", 0.8134, 0.1582, 0.9602], ["O", 0.0096, 0.8771, 0.7545], ["O", 0.4961, 0.9879, 0.6315], ["O", 0.8553, 0.6564, 0.6267], ["O", 0.9743, 0.0057, 0.6311], ["Er", 0.6912, 0.6463, 0.6551], ["O", 0.468, 0.9979, 0.9598], ["Nb", 0.2509, 0.2069, 0.8858], ["O", 0.8522, 0.1761, 0.633], ["Nb", 0.2206, 0.2908, 0.7242], ["O", 0.728, 0.923, 0.8505], ["O", 0.5518, 0.3063, 0.7378], ["O", 0.1834, 0.8421, 0.9641], ["O", 0.271, 0.5518, 0.8601], ["O", 0.2654, 0.2013, 0.6963], ["Er", 0.3675, 0.3412, 0.6574], ["O", 0.6673, 0.3386, 0.6312], ["O", 0.9529, 0.3572, 0.8452], ["O", 0.2785, 0.1743, 0.7503], ["O", 0.5519, 0.8587, 0.7941], ["O", 0.1781, 0.3607, 0.961], ["Nb", 0.5175, 0.8946, 0.7564], ["O", 0.1837, 0.6547, 0.7811], ["Er", 0.7319, 0.4496, 0.711], ["Nb", 0.6539, 0.4943, 0.9404], ["O", 0.9411, 0.6052, 0.7383], ["O", 0.0955, 0.5758, 0.6741], ["O", 0.8099, 0.3122, 0.6948], ["O", 0.6612, 0.8393, 0.9592], ["O", 0.371, 0.8312, 0.6789], ["Er", 0.9712, 0.8137, 0.7113], ["O", 0.0492, 0.1868, 0.7435], ["O", 0.6591, 0.3553, 0.9626], ["O", 0.3724, 0.6955, 0.6287], ["O", 0.2048, 0.0683, 0.9131], ["O", 0.4787, 0.1414, 0.6811], ["Er", 0.5409, 0.6011, 0.7204], ["O", 0.5053, 0.6855, 0.6797], ["O", 0.3194, 0.1567, 0.6312], ["O", 0.6728, 0.9872, 0.6715], ["O", 0.3719, 0.4325, 0.7443], ["Er", 0.0037, 0.2032, 0.9385], ["Nb", 0.4775, 0.3292, 0.7738], ["Er", 0.1491, 0.7473, 0.8194], ["O", 0.3941, 0.1935, 0.8665], ["Er", 0.6324, 0.9963, 0.9309], ["O", 0.8115, 0.1308, 0.8107], ["Nb", 0.996, 0.633, 0.649], ["Er", 0.3663, 0.0897, 0.7201], ["O", 0.4877, 0.7956, 0.9087], ["Nb", 0.8533, 0.0072, 0.659], ["Er", 0.8314, 0.689, 0.7744]]}, "structure_after_r2scan": {"lattice_angstrom": [[9.567, 5.524, 0.0], [-9.567, 5.524, 0.0], [0.0, 0.0, 47.432]], "sites_fractional": [["Ga", 0.9975, 0.4946, 0.5882], ["Ga", 0.1653, 0.8287, 0.5907], ["Ga", 0.0006, 0.0023, 0.5925], ["Ga", 0.1733, 0.3345, 0.593], ["Ga", 0.3394, 0.667, 0.5907], ["Ga", 0.3347, 0.1667, 0.5934], ["Ga", 0.5035, 0.4995, 0.5916], ["Ga", 0.6712, 0.833, 0.5919], ["Ga", 0.5033, 0.9986, 0.5923], ["Ga", 0.6672, 0.3335, 0.5938], ["Ga", 0.8368, 0.6644, 0.5891], ["Ga", 0.8369, 0.1676, 0.5935], ["N", 0.1687, 0.6642, 0.578], ["N", 0.3338, 0.9974, 0.5795], ["N", 0.1684, 0.1663, 0.5789], ["N", 0.3366, 0.4998, 0.578], ["N", 0.5056, 0.8349, 0.5778], ["N", 0.5002, 0.3309, 0.5784], ["N", 0.6703, 0.6672, 0.5779], ["N", 0.8346, 0.0013, 0.5784], ["N", 0.6697, 0.1661, 0.5792], ["N", 0.8324, 0.4965, 0.5766], ["N", 0.0031, 0.8364, 0.5782], ["N", 0.0042, 0.3304, 0.5784], ["Ga", 0.1675, 0.6667, 0.5365], ["Ga", 0.334, 0.0005, 0.5375], ["Ga", 0.1672, 0.1669, 0.5376], ["Ga", 0.3336, 0.4994, 0.537], ["Ga", 0.5014, 0.8343, 0.5369], ["Ga", 0.5002, 0.3328, 0.5375], ["Ga", 0.6665, 0.6668, 0.5368], ["Ga", 0.8333, 0.0005, 0.5373], ["Ga", 0.6675, 0.167, 0.5378], ["Ga", 0.8319, 0.4986, 0.5362], ["Ga", 0.0006, 0.8346, 0.5368], ["Ga", 0.0006, 0.3316, 0.537], ["N", 0.0, 0.5, 0.5233], ["N", 0.1667, 0.8333, 0.5233], ["N", 0.0, 0.0, 0.5233], ["N", 0.1667, 0.3333, 0.5233], ["N", 0.3333, 0.6667, 0.5233], ["N", 0.3333, 0.1667, 0.5233], ["N", 0.5, 0.5, 0.5233], ["N", 0.6667, 0.8333, 0.5233], ["N", 0.5, 0.0, 0.5233], ["N", 0.6667, 0.3333, 0.5233], ["N", 0.8333, 0.6667, 0.5233], ["N", 0.8333, 0.1667, 0.5233], ["Ga", 0.0, 0.5, 0.482], ["Ga", 0.1667, 0.8333, 0.482], ["Ga", 0.0, 0.0, 0.482], ["Ga", 0.1667, 0.3333, 0.482], ["Ga", 0.3333, 0.6667, 0.482], ["Ga", 0.3333, 0.1667, 0.482], ["Ga", 0.5, 0.5, 0.482], ["Ga", 0.6667, 0.8333, 0.482], ["Ga", 0.5, 0.0, 0.482], ["Ga", 0.6667, 0.3333, 0.482], ["Ga", 0.8333, 0.6667, 0.482], ["Ga", 0.8333, 0.1667, 0.482], ["N", 0.1667, 0.6667, 0.4685], ["N", 0.3333, 1.0, 0.4685], ["N", 0.1667, 0.1667, 0.4685], ["N", 0.3333, 0.5, 0.4685], ["N", 0.5, 0.8333, 0.4685], ["N", 0.5, 0.3333, 0.4685], ["N", 0.6667, 0.6667, 0.4685], ["N", 0.8333, 1.0, 0.4685], ["N", 0.6667, 0.1667, 0.4685], ["N", 0.8333, 0.5, 0.4685], ["N", 0.0, 0.8333, 0.4685], ["N", 1.0, 0.3333, 0.4685], ["Ga", 0.1667, 0.6667, 0.4273], ["Ga", 0.3333, 1.0, 0.4273], ["Ga", 0.1667, 0.1667, 0.4273], ["Ga", 0.3333, 0.5, 0.4273], ["Ga", 0.5, 0.8333, 0.4273], ["Ga", 0.5, 0.3333, 0.4273], ["Ga", 0.6667, 0.6667, 0.4273], ["Ga", 0.8333, 1.0, 0.4273], ["Ga", 0.6667, 0.1667, 0.4273], ["Ga", 0.8333, 0.5, 0.4273], ["Ga", 0.0, 0.8333, 0.4273], ["Ga", 1.0, 0.3333, 0.4273], ["N", 0.0, 0.5, 0.4138], ["N", 0.1667, 0.8333, 0.4138], ["N", 0.0, 0.0, 0.4138], ["N", 0.1667, 0.3333, 0.4138], ["N", 0.3333, 0.6667, 0.4138], ["N", 0.3333, 0.1667, 0.4138], ["N", 0.5, 0.5, 0.4138], ["N", 0.6667, 0.8333, 0.4138], ["N", 0.5, 0.0, 0.4138], ["N", 0.6667, 0.3333, 0.4138], ["N", 0.8333, 0.6667, 0.4138], ["N", 0.8333, 0.1667, 0.4138], ["Ga", 0.0, 0.5, 0.3725], ["Ga", 0.1667, 0.8333, 0.3725], ["Ga", 0.0, 0.0, 0.3725], ["Ga", 0.1667, 0.3333, 0.3725], ["Ga", 0.3333, 0.6667, 0.3725], ["Ga", 0.3333, 0.1667, 0.3725], ["Ga", 0.5, 0.5, 0.3725], ["Ga", 0.6667, 0.8333, 0.3725], ["Ga", 0.5, 0.0, 0.3725], ["Ga", 0.6667, 0.3333, 0.3725], ["Ga", 0.8333, 0.6667, 0.3725], ["Ga", 0.8333, 0.1667, 0.3725], ["N", 0.1667, 0.6667, 0.359], ["N", 0.3333, 1.0, 0.359], ["N", 0.1667, 0.1667, 0.359], ["N", 0.3333, 0.5, 0.359], ["N", 0.5, 0.8333, 0.359], ["N", 0.5, 0.3333, 0.359], ["N", 0.6667, 0.6667, 0.359], ["N", 0.8333, 1.0, 0.359], ["N", 0.6667, 0.1667, 0.359], ["N", 0.8333, 0.5, 0.359], ["N", 0.0, 0.8333, 0.359], ["N", 1.0, 0.3333, 0.359], ["H", 0.3333, 1.0, 0.3375], ["H", 0.1667, 0.1667, 0.3375], ["H", 0.3333, 0.5, 0.3375], ["H", 0.5, 0.8333, 0.3375], ["H", 0.6667, 0.6667, 0.3375], ["H", 0.6667, 0.1667, 0.3375], ["H", 0.8333, 0.5, 0.3375], ["H", 0.0, 0.8333, 0.3375], ["H", 1.0, 0.3333, 0.3375], ["Ga", 0.9983, 0.5009, 0.9999], ["Ga", 0.1663, 0.836, 0.0024], ["Ga", 0.9976, 0.0035, 0.9981], ["Ga", 0.1669, 0.3369, 0.9985], ["Ga", 0.3342, 0.6678, 0.0019], ["Ga", 0.3298, 0.1664, 0.0016], ["Ga", 0.4977, 0.4986, 0.0001], ["Ga", 0.6655, 0.8373, 0.998], ["Ga", 0.4941, 0.0005, 0.9992], ["Ga", 0.6635, 0.3328, 0.0006], ["Ga", 0.8315, 0.6654, 0.9993], ["Ga", 0.8272, 0.1658, 0.9983], ["N", 0.1659, 0.6669, 0.014], ["N", 0.332, 0.001, 0.0149], ["N", 0.1636, 0.168, 0.0132], ["N", 0.3344, 0.5017, 0.0136], ["N", 0.4999, 0.8366, 0.013], ["N", 0.497, 0.3335, 0.0139], ["N", 0.6655, 0.6684, 0.0123], ["N", 0.8306, 0.0012, 0.0131], ["N", 0.6617, 0.1658, 0.0129], ["N", 0.8325, 0.5011, 0.0133], ["N", 0.9964, 0.8339, 0.0125], ["N", 0.996, 0.3337, 0.0126], ["Ga", 0.1664, 0.6662, 0.0551], ["Ga", 0.3341, 0.0005, 0.0554], ["Ga", 0.1656, 0.1667, 0.0543], ["Ga", 0.3332, 0.4994, 0.0547], ["Ga", 0.501, 0.8345, 0.0544], ["Ga", 0.4996, 0.3335, 0.0549], ["Ga", 0.6666, 0.6675, 0.054], ["Ga", 0.833, 0.0003, 0.054], ["Ga", 0.6664, 0.1663, 0.0543], ["Ga", 0.8336, 0.5005, 0.0546], ["Ga", 0.9989, 0.8339, 0.0543], ["Ga", 0.9992, 0.3329, 0.0539], ["N", 0.0, 0.5, 0.0682], ["N", 0.1667, 0.8333, 0.0682], ["N", 0.0, 0.0, 0.0682], ["N", 0.1667, 0.3333, 0.0682], ["N", 0.3333, 0.6667, 0.0682], ["N", 0.3333, 0.1667, 0.0682], ["N", 0.5, 0.5, 0.0682], ["N", 0.6667, 0.8333, 0.0682], ["N", 0.5, 0.0, 0.0682], ["N", 0.6667, 0.3333, 0.0682], ["N", 0.8333, 0.6667, 0.0682], ["N", 0.8333, 0.1667, 0.0682], ["Ga", 0.0, 0.5, 0.1095], ["Ga", 0.1667, 0.8333, 0.1095], ["Ga", 0.0, 0.0, 0.1095], ["Ga", 0.1667, 0.3333, 0.1095], ["Ga", 0.3333, 0.6667, 0.1095], ["Ga", 0.3333, 0.1667, 0.1095], ["Ga", 0.5, 0.5, 0.1095], ["Ga", 0.6667, 0.8333, 0.1095], ["Ga", 0.5, 0.0, 0.1095], ["Ga", 0.6667, 0.3333, 0.1095], ["Ga", 0.8333, 0.6667, 0.1095], ["Ga", 0.8333, 0.1667, 0.1095], ["N", 0.1667, 0.6667, 0.123], ["N", 0.3333, 1.0, 0.123], ["N", 0.1667, 0.1667, 0.123], ["N", 0.3333, 0.5, 0.123], ["N", 0.5, 0.8333, 0.123], ["N", 0.5, 0.3333, 0.123], ["N", 0.6667, 0.6667, 0.123], ["N", 0.8333, 1.0, 0.123], ["N", 0.6667, 0.1667, 0.123], ["N", 0.8333, 0.5, 0.123], ["N", 0.0, 0.8333, 0.123], ["N", 1.0, 0.3333, 0.123], ["Ga", 0.1667, 0.6667, 0.1643], ["Ga", 0.3333, 1.0, 0.1643], ["Ga", 0.1667, 0.1667, 0.1643], ["Ga", 0.3333, 0.5, 0.1643], ["Ga", 0.5, 0.8333, 0.1643], ["Ga", 0.5, 0.3333, 0.1643], ["Ga", 0.6667, 0.6667, 0.1643], ["Ga", 0.8333, 1.0, 0.1643], ["Ga", 0.6667, 0.1667, 0.1643], ["Ga", 0.8333, 0.5, 0.1643], ["Ga", 0.0, 0.8333, 0.1643], ["Ga", 1.0, 0.3333, 0.1643], ["N", 0.0, 0.5, 0.1778], ["N", 0.1667, 0.8333, 0.1778], ["N", 0.0, 0.0, 0.1778], ["N", 0.1667, 0.3333, 0.1778], ["N", 0.3333, 0.6667, 0.1778], ["N", 0.3333, 0.1667, 0.1778], ["N", 0.5, 0.5, 0.1778], ["N", 0.6667, 0.8333, 0.1778], ["N", 0.5, 0.0, 0.1778], ["N", 0.6667, 0.3333, 0.1778], ["N", 0.8333, 0.6667, 0.1778], ["N", 0.8333, 0.1667, 0.1778], ["Ga", 0.0, 0.5, 0.219], ["Ga", 0.1667, 0.8333, 0.219], ["Ga", 0.0, 0.0, 0.219], ["Ga", 0.1667, 0.3333, 0.219], ["Ga", 0.3333, 0.6667, 0.219], ["Ga", 0.3333, 0.1667, 0.219], ["Ga", 0.5, 0.5, 0.219], ["Ga", 0.6667, 0.8333, 0.219], ["Ga", 0.5, 0.0, 0.219], ["Ga", 0.6667, 0.3333, 0.219], ["Ga", 0.8333, 0.6667, 0.219], ["Ga", 0.8333, 0.1667, 0.219], ["N", 0.1667, 0.6667, 0.2325], ["N", 0.3333, 1.0, 0.2325], ["N", 0.1667, 0.1667, 0.2325], ["N", 0.3333, 0.5, 0.2325], ["N", 0.5, 0.8333, 0.2325], ["N", 0.5, 0.3333, 0.2325], ["N", 0.6667, 0.6667, 0.2325], ["N", 0.8333, 1.0, 0.2325], ["N", 0.6667, 0.1667, 0.2325], ["N", 0.8333, 0.5, 0.2325], ["N", 0.0, 0.8333, 0.2325], ["N", 1.0, 0.3333, 0.2325], ["H", 0.3333, 1.0, 0.254], ["H", 0.1667, 0.1667, 0.254], ["H", 0.3333, 0.5, 0.254], ["H", 0.5, 0.8333, 0.254], ["H", 0.6667, 0.6667, 0.254], ["H", 0.6667, 0.1667, 0.254], ["H", 0.8333, 0.5, 0.254], ["H", 0.0, 0.8333, 0.254], ["H", 1.0, 0.3333, 0.254], ["O", 0.844, 0.8576, 0.6806], ["O", 0.348, 0.8897, 0.8409], ["O", 0.1036, 0.4806, 0.7321], ["O", 0.1916, 0.3481, 0.6321], ["O", 0.2289, 0.824, 0.9148], ["O", 0.3353, 0.2335, 0.8001], ["Nb", 0.5016, 0.8179, 0.6551], ["Er", 0.397, 0.0986, 0.8239], ["O", 0.4102, 0.9638, 0.7518], ["Er", 0.0404, 0.3555, 0.658], ["O", 0.9801, 0.4825, 0.6278], ["O", 0.8127, 0.6546, 0.9587], ["Er", 0.8178, 0.8418, 0.934], ["O", 0.2485, 0.421, 0.6917], ["O", 0.3295, 0.6705, 0.9618], ["O", 0.6982, 0.0241, 0.74], ["O", 0.7179, 0.1647, 0.8943], ["Er", 0.4251, 0.5919, 0.926], ["O", 0.9596, 0.1618, 0.6841], ["Nb", 0.0932, 0.4739, 0.8712], ["O", 0.5178, 0.5053, 0.6299], ["O", 0.5768, 0.4767, 0.6869], ["O", 0.0982, 0.1625, 0.8667], ["Er", 0.8814, 0.138, 0.871], ["O", 0.9184, 0.564, 0.7974], ["Er", 0.7959, 0.3243, 0.8103], ["O", 0.637, 0.2338, 0.8464], ["O", 0.9807, 0.0043, 0.9597], ["O", 0.6823, 0.8311, 0.6317], ["O", 0.7462, 0.6633, 0.731], ["Er", 0.1106, 0.0481, 0.7802], ["O", 0.5034, 0.4944, 0.96], ["O", 0.1794, 0.9452, 0.8083], ["O", 0.1819, 0.9122, 0.6951], ["O", 0.4637, 0.0691, 0.9084], ["O", 0.0923, 0.6435, 0.8633], ["O", 0.3361, 0.3829, 0.9035], ["O", 0.4494, 0.7285, 0.7338], ["O", 0.6518, 0.3917, 0.9047], ["Nb", 0.3188, 0.0061, 0.9382], ["Nb", 0.5948, 0.2261, 0.8846], ["Er", 0.2671, 0.6232, 0.7026], ["O", 0.1443, 0.7981, 0.6313], ["O", 0.0171, 0.543, 0.9607], ["O", 0.6136, 0.5071, 0.7807], ["Nb", 0.1798, 0.6699, 0.9428], ["O", 0.8391, 0.0166, 0.9104], ["Er", 0.3309, 0.777, 0.8791], ["O", 0.8865, 0.3386, 0.7671], ["O", 0.3275, 0.1361, 0.9634], ["O", 0.8794, 0.6235, 0.6801], ["O", 0.8608, 0.8863, 0.7966], ["O", 0.0166, 0.3199, 0.8985], ["Er", 0.3105, 0.9826, 0.6565], ["Nb", 0.0248, 0.5333, 0.7618], ["O", 0.2044, 0.5826, 0.911], ["Nb", 0.7419, 0.9456, 0.8116], ["Er", 0.8819, 0.2196, 0.7276], ["O", 0.6444, 0.636, 0.9164], ["Er", 0.6677, 0.1822, 0.659], ["O", 0.5719, 0.2338, 0.7929], ["O", 0.8119, 0.158, 0.9597], ["O", 0.0126, 0.8735, 0.7536], ["O", 0.4975, 0.9867, 0.6319], ["O", 0.8561, 0.6548, 0.6277], ["O", 0.977, 0.0074, 0.6311], ["Er", 0.692, 0.6459, 0.6557], ["O", 0.4733, 0.996, 0.9598], ["Nb", 0.26, 0.2131, 0.886], ["O", 0.8544, 0.1776, 0.6334], ["Nb", 0.2289, 0.2859, 0.7237], ["O", 0.7386, 0.932, 0.8494], ["O", 0.5539, 0.2979, 0.7369], ["O", 0.1867, 0.8402, 0.9633], ["O", 0.2718, 0.5515, 0.8594], ["O", 0.2778, 0.2018, 0.6953], ["Er", 0.3659, 0.3444, 0.6573], ["O", 0.6697, 0.3287, 0.6314], ["O", 0.9538, 0.3522, 0.845], ["O", 0.2779, 0.1647, 0.7492], ["O", 0.5642, 0.8615, 0.792], ["O", 0.1694, 0.3518, 0.961], ["Nb", 0.5276, 0.8956, 0.7543], ["O", 0.1831, 0.6575, 0.7818], ["Er", 0.7331, 0.4484, 0.711], ["Nb", 0.6574, 0.4988, 0.9398], ["O", 0.9338, 0.6023, 0.7387], ["O", 0.0975, 0.5721, 0.6741], ["O", 0.8094, 0.3115, 0.695], ["O", 0.659, 0.842, 0.9588], ["O", 0.3699, 0.8238, 0.6788], ["Er", 0.9711, 0.808, 0.711], ["O", 0.0555, 0.1907, 0.7423], ["O", 0.6601, 0.3619, 0.9627], ["O", 0.3752, 0.6929, 0.6286], ["O", 0.2166, 0.0747, 0.9131], ["O", 0.4822, 0.1279, 0.6818], ["Er", 0.5421, 0.5978, 0.7195], ["O", 0.514, 0.6843, 0.679], ["O", 0.3242, 0.1594, 0.6322], ["O", 0.6748, 0.9851, 0.6711], ["O", 0.3813, 0.4269, 0.7438], ["Er", 0.9979, 0.2006, 0.9382], ["Nb", 0.4854, 0.3233, 0.7731], ["Er", 0.1507, 0.7479, 0.8197], ["O", 0.3995, 0.1942, 0.8657], ["Er", 0.6324, 0.9988, 0.9299], ["O", 0.8184, 0.1331, 0.8083], ["Nb", 0.9999, 0.6347, 0.6496], ["Er", 0.3667, 0.0819, 0.7195], ["O", 0.491, 0.799, 0.9079], ["Nb", 0.8563, 0.0063, 0.6591], ["Er", 0.8342, 0.6872, 0.7734]]}, "definitions": "The barrier for holes is the channel's valence edge less the insulator's, and that for electrons is the insulator's conduction edge less the channel's. By our own rule, the glass's valence edge passes over one filled level for every 20 anions, which in oxides usually puts it 0.2 to 0.7 eV under the highest, and with nitrogen can put it further. Its conduction edge passes over up to as many empty levels that are spread over fewer than ten atoms.", "run_times": ["r²SCAN and HSE06 on the channel's crystal in our DFT code (4 atoms): 11 s on 16 vCPUs (Intel Xeon).", "melt, quench and vibrations of the glass with PET-MAD, 6 runs (99 atoms): 992 to 2,217 s each on 4 vCPUs (AMD EPYC, Intel Xeon).", "r²SCAN relaxation of the glass in our DFT code, 6 runs (99 atoms): 224 to 645 s each on 16 vCPUs (AMD EPYC, Intel Xeon).", "levels of the glass in our DFT code, once with HSE06 and twice with dielectric-dependent PBE0, 6 runs (99 atoms): 274 to 378 s each on 16 vCPUs (AMD EPYC).", "melt and quench of the insulator on the channel with PET-MAD, 10 runs (281 atoms): 888 to 5,914 s each on 16 vCPUs (AMD EPYC, Intel Xeon).", "r²SCAN relaxation of the stack in our DFT code, 10 runs (371 atoms): 535 to 1,474 s each on 16 vCPUs (AMD EPYC, Intel Xeon)."]}